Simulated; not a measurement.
{"formula": "C8H4Br6", "space_group": "C2/c", "property": "spin–orbit splittings at the band edges", "method": {"name": "r²SCAN with spin–orbit coupling", "program": "dft", "known_error": "In our tests on 11 semiconductors with no atom heavier than tellurium, r²SCAN's split-off energies were typically 5% under the measured ones (in Carrier and Wei, arXiv:cond-mat/0403409), while its gaps are usually too narrow, and its spin splittings have had only one test against measurement (Sakano et al., arXiv:1205.3005)."}, "notes": ["The bands, and so the gap, were made self-consistent with spin–orbit coupling, with no atom moved.", "The crystal has an inversion, which with time reversal keeps every level twofold, so no band's spins are split.", "Coordinates of k are in the reciprocal axes of the conventional cell.", "The remaining notes are on the crystal's structure and ground state.", "In a crystal of molecules, the gap in r²SCAN+rVV10 was typically 35 to 45% narrower than by G₀W₀ in our tests."], "structure": {"cell": {"a": 10.139, "b": 6.469, "c": 19.124, "beta": 102.54}, "sites": [["C", "8f", 0.0492, 0.1183, 0.0618], ["C", "8f", 0.0506, 0.1966, 0.494], ["C", "8f", 0.0994, 0.0798, 0.5548], ["C", "8f", 0.1081, 0.2482, 0.1262], ["H", "8f", 0.0913, 0.35, 0.4904], ["H", "8f", 0.1769, 0.145, 0.597], ["Br", "8f", 0.0149, 0.4617, 0.3548], ["Br", "8f", 0.1641, 0.0838, 0.213], ["Br", "8f", 0.229, 0.1091, 0.8934]], "relaxed_in": "r²SCAN+rVV10", "starting_structure": "a measured one from the Crystallography Open Database"}, "values": {"r²SCAN_gap_without_the_coupling_eV": 3.23, "r²SCAN_gap_with_the_coupling_eV": 3.22, "valence_top_at": "zone-boundary point k = (1, 0, 0)", "conduction_bottom_at": "near k = (1, 0.24, −0.02)", "valence_spin_splitting_meV": 0, "valence_spin_splitting_coefficient_α_eV_Å": 0, "conduction_spin_splitting_meV": 0, "conduction_spin_splitting_coefficient_α_eV_Å": 0}, "ground_state": {"method": "r²SCAN+rVV10", "program": "dft", "energy_above_hull_meV_per_atom": 214, "magnetic_order": "none"}, "notes_on_the_results": {"notes": ["Without the coupling, neither edge is a threefold level that lies clear of the other bands, so no split-off energy is given."]}, "run_times": {"this_property": ["r²SCAN single point (36 atoms, 15 k-points): 8 s on 4 vCPUs (AMD EPYC).", "r²SCAN single point (36 atoms, 72 k-points): 12 s on 16 vCPUs (AMD EPYC).", "r²SCAN single point with band energies, 2 runs (36 atoms, 15 k-points): 8 s (bands at 18 k-points) and 17 s (bands at 48 k-points) on 16 vCPUs.", "r²SCAN+SOC single point with band energies (36 atoms, 15 k-points, with a search for the band edges over many further k-points): 24 s on 16 vCPUs (Intel Xeon).", "Together these used 17 vCPU-minutes."]}}